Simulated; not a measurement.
{"material": "amorphous Ta₈₀Ge₂₀ oxide", "nominal_atomic_percent": {"Ge": 5.88, "O": 70.59, "Ta": 23.53}, "how_its_cells_were_made": "The learned potential PET-MAD-S 1.6 cooled 6 melts of about 102 atoms (starting temperature 3800 to 4400 K) at 84 to 97 K/ps, with its pressure corrected to DFT's, to 45% of their starting temperature, and then to 300 K in a few ps. VASP, in r²SCAN+rVV10 without spin, then relaxed each glass's atoms and volume at 0 K. Springs kept the hot anions from pairing. So fast a quench leaves more disorder than a real glass has, and the composition may really crystallise or unmix.", "cell": "Number 3 of 6. One cell's values scatter about the glass's.", "atoms_in_the_cell": {"Ge": 6, "O": 72, "Ta": 24}, "structure": {"method": "A learned potential's quench, last relaxed in r²SCAN+rVV10 by our DFT code.", "cubic_cell_side_angstrom": 11.278, "positions_angstrom": {"Ge": [[3.39, 7.97, 8.43], [0.75, 10.69, 5.09], [1.94, 7.11, 10.88], [6.26, 8.35, 7.67], [4.29, 1.15, 3.71], [0.72, 2.42, 0.61]], "O": [[6.26, 6.38, 2.92], [2.19, 5.34, 5.42], [10.78, 2.88, 2.21], [11.21, 3.93, 8.63], [5.3, 0.64, 11.16], [0.89, 11.01, 9.26], [5.95, 7.89, 6.01], [9.28, 5.23, 11.12], [5.79, 0.77, 4.52], [8.63, 4.41, 2.08], [10.61, 6.93, 1.22], [3.85, 3.1, 5.99], [0.43, 4.38, 0.43], [3.07, 1.36, 8.18], [10.73, 10.02, 6.04], [1.91, 9.93, 4.1], [7.99, 2.47, 0.2], [0.74, 8.5, 10.76], [7.24, 4.66, 9.79], [1.2, 0.67, 0.92], [1.77, 2.62, 10.34], [2.22, 2.96, 1.59], [0.0, 0.6, 4.01], [3.39, 7.77, 10.17], [2.68, 5.27, 10.96], [1.8, 8.44, 7.95], [2.04, 6.99, 1.38], [9.76, 6.39, 8.54], [9.08, 8.05, 10.53], [8.05, 11.05, 0.34], [10.1, 5.78, 3.61], [0.32, 9.34, 1.91], [10.48, 9.04, 8.35], [3.82, 5.21, 2.56], [6.76, 2.05, 6.83], [0.94, 5.01, 2.91], [5.63, 4.58, 7.33], [8.57, 8.64, 1.83], [3.22, 10.92, 10.42], [1.41, 0.08, 6.6], [0.88, 7.51, 3.85], [5.66, 0.18, 8.3], [0.96, 2.74, 6.28], [3.66, 8.0, 3.6], [5.25, 2.73, 9.32], [9.38, 2.64, 5.17], [8.2, 0.28, 5.97], [6.96, 7.13, 8.69], [10.72, 4.7, 5.91], [9.19, 11.08, 8.85], [2.7, 9.57, 1.08], [7.39, 9.65, 7.66], [8.58, 3.79, 7.6], [0.07, 7.11, 6.27], [6.01, 4.12, 1.45], [4.27, 0.01, 2.4], [7.14, 6.53, 0.41], [10.51, 10.46, 11.15], [5.64, 9.03, 0.72], [10.37, 1.39, 7.42], [8.36, 1.19, 3.29], [2.72, 4.27, 8.1], [4.74, 9.03, 8.22], [3.81, 6.61, 7.42], [4.92, 5.54, 4.88], [10.52, 1.91, 11.01], [4.43, 2.79, 3.21], [1.02, 6.31, 9.47], [6.29, 8.77, 3.36], [6.77, 3.45, 4.32], [7.73, 1.68, 9.13], [2.95, 0.95, 4.77]], "Ta": [[10.37, 5.15, 1.78], [6.74, 3.49, 8.27], [1.57, 4.28, 9.53], [8.4, 6.47, 9.8], [10.95, 10.88, 7.82], [5.47, 4.37, 3.23], [2.5, 1.83, 6.44], [1.26, 10.48, 11.09], [2.32, 4.81, 1.6], [1.89, 8.57, 2.76], [6.86, 7.9, 1.67], [4.49, 1.03, 9.41], [0.07, 7.47, 8.07], [7.63, 4.21, 0.46], [3.76, 4.97, 6.45], [0.38, 5.87, 4.76], [4.42, 10.49, 0.73], [7.57, 0.26, 7.75], [7.34, 1.73, 4.96], [10.03, 1.88, 3.6], [8.94, 0.9, 10.61], [10.13, 8.75, 0.71], [5.3, 7.49, 4.29], [10.32, 3.3, 7.08]]}}, "density": {"method": "The volume that VASP's r²SCAN+rVV10 gave after the learned potential's quench.", "known_error": "It was 4% from the measured density (root mean square) in 45 oxide glasses and dense films.", "g_per_cm3": 6.87}, "thermal_conductivity": {"method": "Calculated by the harmonic theory of Allen and Feldman, in r²SCAN+rVV10 without spin, by our plane-wave PAW DFT code. That relaxed the cell's atoms again at its volume, to 0.003 eV/Å, and found its force constants by perturbation theory, at 500 eV and Γ. They were interpolated to 4×4×4 wavevectors, with the long-ranged forces of the Born charges. A mode's diffusivity sums its couplings to the others by the heat flux, and we gave that sum's delta function a Gaussian's standard deviation of 1.1 meV, which is four spacings of the lower half of the modes. The modes have Bose–Einstein statistics, and the structure is frozen at every temperature. Anharmonicity, the long free paths of sound waves, any electrons' heat and a film's interfaces are left out.", "known_error": "It usually reads low, and it failed its check on films. For about 55 bulk oxide glasses at room temperature, it gave a median 0.8 of the measured value, and 0.65 to 1.1 for eight in ten. About a quarter of those were measured as diffusivities, which we multiplied by our own heat capacities. For 19 oxide and nitride films the median was 0.8 too, but that range was 0.5 to 1.6, and it predicted the changes between one laboratory's films no better than assuming none. In–Zn and In–Ga–Zn oxides read 0.45 to 0.75, and no oxide of Hf or Zr could be checked. Other temperatures are nearly unchecked, and the cold values can be much lower still, as Si₃N₄'s was at 100 K.", "at_300_k_w_per_m_k": 0.659, "along_x_y_and_z_at_300_k_w_per_m_k": [0.659, 0.624, 0.694], "by_temperature_w_per_m_k": {"100 K": 0.352, "150 K": 0.468, "200 K": 0.55, "250 K": 0.612, "300 K": 0.659, "400 K": 0.722, "500 K": 0.76, "600 K": 0.783}}, "dielectric_response": {"method": "Perturbation theory in r²SCAN+rVV10 by our DFT code, on a shifted 2×2×2 mesh, with the ions' part from the harmonic modes at Γ. One soft mode can dominate that part in a cell.", "known_error": "These weren't themselves checked against measurements. In 356 oxide cells both constants were a median 2% above those of a method in VASP, whose static constant erred by about 25% against measured oxides. That one was 1.6 to 1.8 times too high for five of nine films with much La or Zr, and only 0.4 to 0.6 of the four highest measured constants, those of Nb₂O₅, SrTa₂O₆, LaLuO₃ and a bismuth borate.", "electronic_dielectric_constant": 3.98, "static_dielectric_constant": 17.8, "mean_born_charges_e": {"Ge": 4.11, "O": -2.36, "Ta": 6.05}}, "run_times": ["r²SCAN+rVV10 relaxation, perturbation theory with a field and Allen–Feldman sums in our DFT code (102 atoms): 716 s on 16 vCPUs (AMD EPYC)."]}